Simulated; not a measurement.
{"formula": "RaPb2S3", "space_group": "Immm", "property": "Bader charges", "method": {"name": "r²SCAN+rVV10, with Bader's analysis of the density", "program": "our DFT code", "known_error": "In our tests on over 100 crystals, our DFT code's and VASP's mean charges of an element differed by 0.01 e in the median, and by about 0.3 e at most, in perchlorates, where our DFT code's match a calculation with all the electrons."}, "notes": ["A Bader charge is not an oxidation state: in a salt it's usually smaller, and in an alloy it also counts how the atoms share the space.", "Our own script averages the atoms' charges, and gives any maximum of the density on a bond between two like atoms of a non-metal or metalloid to those atoms.", "The values leave out spin–orbit coupling.", "The remaining notes are on the crystal's structure and ground state.", "Nearly all the compounds of Ra from which the hull is built are copies of like elements' compounds, so a missing competing phase is likelier than usual.", "Without spin–orbit coupling, the gap in r²SCAN+rVV10 of a compound of Pb, Bi or Po can be far wider than the real one, as it is in PbTe and Bi₂Te₃.", "With spin–orbit coupling a gap in r²SCAN+rVV10 is usually too narrow, so it needn't be nearer the real one than the gap without."], "structure": {"cell": {"a": 4.325, "b": 6.194, "c": 13.119}, "sites": [["Ra", "2a", 0, 0, 0], ["Pb", "4i", 0, 0, 0.333], ["S", "2d", 0.5, 0, 0.5], ["S", "4j", 0.5, 0, 0.1809]], "relaxed_in": "r²SCAN+rVV10", "starting_structure": "a guess, made by putting other elements into another crystal's structure, with its cell estimated from like compounds, by learned potentials and a fit to DFT's volumes"}, "values": {"mean_charges_e": {"Ra": 1.49, "Pb": 1.04, "S": -1.19}, "mean_basin_volumes_Å3": {"Ra": 30.0, "Pb": 26.0, "S": 31.3}}, "ground_state": {"method": "r²SCAN+rVV10", "program": "our DFT code", "energy_above_hull_meV_per_atom": 27, "magnetic_order": "none"}, "run_times": {"this_property": ["Our DFT code, r²SCAN+rVV10 single point with Bader charges (6 atoms, 240 k-points): 31 s on 4 vCPUs (Intel Xeon)."]}}